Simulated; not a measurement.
{"formula": "In3ZrF7", "space_group": "P1", "property": "orbital make-up of the electronic states", "method": {"name": "r²SCAN+rVV10, with Löwdin's projections of the states", "program": "our DFT code", "known_error": "In our tests on 61 crystals, our DFT code and VASP agreed within 0.05 eV on a centre and 1 point on a share nine times in ten, but another choice of orbitals often changes a share by 10 to 60% of itself, and typically moves a centre by 0.1 eV, or by 0.3 for an early metal's d and 0.7 for a metal's p."}, "notes": ["Our DFT code projects the states on free atoms' orbitals, made orthogonal by Löwdin's method, and our own script averages over energy, so counts and shares are approximate.", "A shell's centre is the mean energy of the middle 80% of its filled states, over all its element's atoms, and its marks are the means around their 10% and 90% points. Its count includes its share of the bonds, so a formally empty shell has one too.", "What a shell has below the lowest energy that is counted, as in the 2s bands of N, O and F, is left out, so its count can be short.", "Energies are from the valence-band top, and states are counted down to −12 eV, or −17 for In 5s. A shell may have gaps between its marks, so its centre is a mean and needn't be a level. Weight in a distant band can pull a mark far out, and the centre too.", "The shares of the highest filled and the lowest empty state are means over any states that are degenerate with them. Those within 0.3 eV can differ, since a flatter band nearby can outweigh that state.", "The rest of the states lies in shells that aren't named, such as most elements' outer s, or in no orbital, as between the atoms. Most metals' empty p shells aren't projected on, so their neighbours' counts and shares take in part of that weight.", "These states are calculated without spin–orbit coupling, which would split In 5p.", "The remaining notes are on the crystal's structure and ground state.", "The gap of a halide in r²SCAN+rVV10 is typically 25 to 35% too narrow, by our tests."], "caution": "The crystal's structure or ground state is in some doubt; see the notes after the results.", "structure": {"cell": {"a": 5.223, "b": 6.39, "c": 6.407, "alpha": 105.53, "beta": 108.59, "gamma": 93.67}, "sites": [["In", "1a", 0, 0, 0], ["In", "1a", 0.2356, 0.77, 0.447], ["In", "1a", 0.7243, 0.1811, 0.4178], ["Zr", "1a", 0.4773, 0.4727, 0.8978], ["F", "1a", 0.1809, 0.3808, 0.5752], ["F", "1a", 0.201, 0.3627, 0.0189], ["F", "1a", 0.3697, 0.7727, -0.0757], ["F", "1a", 0.5876, 0.1721, 0.822], ["F", "1a", 0.7428, 0.5587, 0.7539], ["F", "1a", 0.7596, 0.5726, 0.2164], ["F", "1a", 0.9773, 0.972, 0.6392]], "relaxed_in": "r²SCAN+rVV10", "starting_structure": "a calculated one from the Alexandria database"}, "values": {"filled_shells": {"In 5s": {"electrons_per_atom": 1.6, "centre_eV": -2.29, "lower_mark_eV": -6.8, "upper_mark_eV": -0.4}, "In 5p": {"electrons_per_atom": 0.7, "centre_eV": -3.9, "lower_mark_eV": -6.7, "upper_mark_eV": -0.7}, "Zr 4d": {"electrons_per_atom": 1.5, "centre_eV": -6.5, "lower_mark_eV": -7.2, "upper_mark_eV": -5.4}, "F 2p": {"electrons_per_atom": 5.5, "centre_eV": -5.4, "lower_mark_eV": -6.8, "upper_mark_eV": -4.4}}, "shares_within_0.3_eV_of_the_valence_band_top_percent": {"In 5s": 71, "F 2p": 13, "In 5p": 13, "Zr 4d": 1, "the rest": 1}, "shares_within_0.3_eV_of_the_conduction_band_bottom_percent": {"In 5p": 73, "In 5s": 7, "F 2p": 5, "Zr 4d": 5, "the rest": 10}, "shares_of_the_highest_filled_state_percent": {"In 5s": 72, "F 2p": 14, "In 5p": 12, "Zr 4d": 1, "the rest": 1}, "shares_of_the_lowest_empty_state_percent": {"In 5p": 78, "F 2p": 4, "Zr 4d": 3, "In 5s": 2, "the rest": 12}}, "ground_state": {"method": "r²SCAN+rVV10", "program": "our DFT code", "energy_above_hull_meV_per_atom": 60, "magnetic_order": "none"}, "notes_on_the_results": {"notes": ["The remaining notes are on the crystal's structure and ground state.", "The crystal's relaxation moved far from the starting structure."]}, "run_times": {"this_property": ["Our DFT code, r²SCAN+rVV10 single point with density of states (11 atoms, 100 k-points, 1,080-point k-mesh for the density of states): 59 s on 16 vCPUs (AMD EPYC)."]}}